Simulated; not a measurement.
{"formula": "MoPt6Ga", "space_group": "P4/mmm", "property": "plasma frequency and Fermi velocity", "method": {"name": "r²SCAN", "program": "The DFT code and BoltzTraP2 26.3.1", "known_error": "In our tests on 28 metals, its plasma frequencies missed the measured ones by 13% in the median and were mostly too high, most of all in the magnets Fe and FeSn, at 1.7 and 2.6 times the measured."}, "notes": ["BoltzTraP2 interpolated the bands from 1026 irreducible k-points. The sums over the Fermi surface are at 300 K, without spin–orbit coupling. The plasma frequency is Drude's, unscreened. All electrons are taken to have one mean free path λ, which isn't calculated. Correlations that make electrons heavier are left out.", "These are the figures of the magnetic order that is given, and can change much with that order.", "The remaining notes are on the crystal's structure and ground state.", "r²SCAN can give a metal moments that are too large, or that the real one lacks, and can choose the wrong order."], "structure": {"cell": {"a": 3.925, "c": 7.869}, "sites": [["Mo", "1a", 0, 0, 0], ["Pt", "1c", 0.5, 0.5, 0], ["Pt", "1d", 0.5, 0.5, 0.5], ["Pt", "4i", 0, 0.5, 0.2465], ["Ga", "1b", 0, 0, 0.5]], "relaxed_in": "r²SCAN", "starting_structure": "a calculated one from the Alexandria database"}, "values": {"plasma_frequency_eV": 3.28, "rms_fermi_velocity_1e5_m_per_s": 3.4, "resistivity_times_mean_free_path_1e-16_ohm_m2": 17.9, "lowest_plasma_frequency_eV": 2.46, "highest_plasma_frequency_eV": 3.62, "resistivity_times_mean_free_path_along_best_axis_1e-16_ohm_m2": 15.4, "resistivity_times_mean_free_path_along_worst_axis_1e-16_ohm_m2": 26.8, "spin_polarisation_of_current_percent": 52}, "ground_state": {"method": "r²SCAN", "program": "dft", "energy_above_hull_meV_per_atom": 49, "magnetic_order": "ferromagnetic"}, "notes_on_the_results": {"notes": ["The plasma frequency is 3.62 eV in the ab plane and 2.46 along c, with a root mean square of 3.28.", "The resistivity times λ is 15.4 × 10⁻¹⁶ Ω m² in the ab plane and 26.8 along c, with a harmonic mean of 17.9.", "The mean plasma frequency is 2.85 eV for the majority spin and 1.61 eV for the minority spin, which add in squares. In these sums the two spins have 0.40 and 0.13 states per eV and atom, with root-mean-square velocities of 3.42 and 3.34 × 10⁵ m/s. With one relaxation time, the current's spin polarisation is 52%, in favour of the majority spin."]}, "run_times": {"this_property": ["r²SCAN single point with band energies, 8 runs (8 atoms, 1,024 k-points, spin-polarised): from 22 s (bands at 72 k-points) to 29 s (bands at 320 k-points) on 16 vCPUs, summing to 3.4 min.", "BoltzTraP2, band interpolation and Boltzmann transport, 4 runs (8 atoms): from 6 s (19 bands, 72 irreducible k-points) to 15 s (19 bands, 1,026 irreducible k-points) on 4 vCPUs (Intel Xeon), summing to 38 s.", "Together these used 56 vCPU-minutes."]}}